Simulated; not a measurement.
{"formula": "BaTb2S4", "space_group": "Pnma", "property": "point defect", "of": {"defect": "N on S's site", "site": ["S", "4c", 0.0808, 0.25, 0.5781]}, "method": {"name": "HSE06 supercell at one k-point, with the atoms held where r²SCAN+rVV10 left them after a search in PBEsol, and corrected for its size", "program": "VASP 6.6.1, with our DFT code for the band gap and the permittivities, and pydefect 0.10.1 for the correction"}, "notes": ["Charges from +3 to −1 were calculated, in a supercell of 84 atoms whose images lie 12.1 Å apart. There, at one mean-value k-point, away from Γ, VASP relaxed 18 defect structures with PBEsol, and then, with r²SCAN+rVV10, the best at each charge that the defect held. A relaxation stops, often at its first step in the second functional, once it is predicted to gain under 4 meV more in the first or 8 meV in the second, and that gain is counted. One that runs out of steps may have up to 50 meV left. The size correction (after Kumagai and Oba) uses a static permittivity of 13.7 to 15.5 by axis. Of three sites it is on the one that is lowest at a charge of −1, by 0.15 and 0.29 eV in PBEsol. Its other charges were started only there, and on another site its levels may differ. Of the four sites that S has, only three were calculated.", "Only the nearest neighbours are listed, so longer bonds may be left out.", "The remaining notes are on the crystal's structure and ground state.", "Tb is calculated as trivalent, with its 4f electrons held in the core, so their moment and levels are left out. Its PAW file is pslibrary's, regenerated with an added f projector that was set by agreement with VASP.", "The gap in r²SCAN+rVV10 is usually too narrow, but the 4f levels that are left out, above all Pr's and Tb's, can really lie inside a wide gap, and make the real one narrower still."], "caution": "Some of these results are doubtful; see the notes after them.", "values": {"host_band_gap_eV": 2.58, "stable_charges": [2, 1, -1], "transition_levels": [{"charges": "+2/+1", "above_valence_band_eV": 0.71, "below_conduction_band_eV": 1.87}, {"charges": "+1/-1", "above_valence_band_eV": 0.74, "below_conduction_band_eV": 1.84}]}, "structure": {"cell": {"a": 12.22, "b": 4.044, "c": 14.525}, "sites": [["Ba", "4c", 0.2432, 0.25, 0.1614], ["Tb", "4c", 0.0697, 0.25, 0.392], ["Tb", "4c", 0.0781, 0.25, 0.8979], ["S", "4c", 0.0808, 0.25, 0.5781], ["S", "4c", 0.2916, 0.25, 0.8345], ["S", "4c", 0.3737, 0.25, 0.5229], ["S", "4c", 0.4791, 0.25, 0.2827]], "relaxed_in": "r²SCAN+rVV10", "starting_structure": "a calculated one from the Materials Project"}, "ground_state": {"method": "r²SCAN+rVV10", "program": "our DFT code", "energy_above_hull_meV_per_atom": 0, "magnetic_order_without_4f_moments": "none"}, "notes_on_the_results": {"notes": ["VASP then ran HSE06 on six of the defect's structures and on the perfect cell, with the atoms held. Those are the states that were stable in r²SCAN or might become so, and the hybrid hasn't tested any other charge. The valence-band top is the perfect cell's highest level, moved by r²SCAN's step from its k-point to the true top, and the gap of 2.6 eV is HSE06's by our DFT code. The 4f electrons of Tb are held in the core, so any band edge, level or trapping that they would bring is left out.", "As the Fermi level rises through the gap, the defect's charge goes from +2 to +1, then −1. (+2/+1) lies 0.71 eV above the valence-band top and 1.87 eV below the conduction-band bottom. (+1/−1) lies 0.74 eV above the valence-band top and 1.84 eV below the conduction-band bottom. It takes more than one electron at once (negative U), and there the charge 0 lies 0.19 eV higher.", "Counting from the valence-band top, the study from r²SCAN+rVV10's energies, in the same gap, has (+2/−1) at 0.63 eV.", "At a charge of −1, it has 3 Tb at 2.22 Å, where S had 3 Tb at 2.71 to 2.77 Å and 2 Ba at 3.19 Å (of which 2 Ba are now 3.52 Å away), and lies 0.5 Å off the site. At a charge of +1, it has 1 S at 1.81 Å and 2 Tb at 2.27 Å, where S had 3 Tb at 2.71 to 2.77 Å and 2 Ba at 3.19 Å (of which 2 Ba are now 3.90 to 4.64 Å away and 1 Tb is now 2.98 Å away), and lies 1.4 Å off the site. At a charge of +2, with one unpaired electron and 65% of the atoms' spin on one N, it has 1 S at 1.69 Å and 2 Tb at 2.31 Å, where S had 3 Tb at 2.71 to 2.77 Å and 2 Ba at 3.19 Å (of which 2 Ba are now 3.98 to 4.90 Å away and 1 Tb is now 3.63 Å away), and lies 1.7 Å off the site.", "HSE06 often makes so wide a gap too narrow, by a few tenths of an eV or, in the widest, by over 2 eV, so levels may lie further from one edge or both than is given, and one just inside the true gap may be missed."], "on_the_method": {"known_error": "Only two deep acceptors' levels were checked, which were 0.06 and 0.13 eV deeper than measured."}}, "run_times": {"this_property": ["Our DFT code, r²SCAN single point (28 atoms, 12 k-points): 29 s on 4 vCPUs (Intel Xeon).", "Our DFT code, r²SCAN single point (28 atoms, 81 k-points): 12 s on 16 vCPUs (Intel Xeon).", "Our DFT code, r²SCAN single point with band energies (28 atoms, 12 k-points, bands at 45 k-points): 22 s on 16 vCPUs (Intel Xeon).", "Our DFT code, r²SCAN single point with band energies, 2 runs (28 atoms, bands at 4 k-points): 35 s (24 k-points) and 40 s (12 k-points) on 4 vCPUs (Intel Xeon).", "Our DFT code, HSE06 single point (28 atoms, 12 k-points): 2.6 min on 32 vCPUs (Intel Xeon).", "Our DFT code, r²SCAN DFPT Γ-point phonons, permittivity and Born charges with their ground state (28 atoms, 24 k-points, 160-point k-mesh for the field's response in a reduced basis): 34 min on 16 vCPUs (Intel Xeon).", "pydefect, finite-size charge corrections, 32 runs: 2 to 4 s each on 4 vCPUs (AMD EPYC), summing to 79 s.", "Its runs, timed or not, include those on the perfect crystal, and the semilocal search for the defect's structures."]}}